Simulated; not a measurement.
{"formula": "CsCaPuF6", "space_group": "Imma", "property": "Bader charges", "method": {"name": "r²SCAN+U (U = 1 eV on Pu), with Bader's analysis of the density", "program": "our DFT code", "known_error": "In our tests on over 100 crystals, our DFT code's and VASP's mean charges of an element differed by 0.01 e in the median, and by about 0.3 e at most, in perchlorates, where our DFT code's match a calculation with all the electrons."}, "notes": ["A Bader charge is not an oxidation state: in a salt it's usually smaller, and in an alloy it also counts how the atoms share the space.", "Our own script averages the atoms' charges, and gives any maximum of the density on a bond between two like atoms of a non-metal or metalloid to those atoms.", "The values leave out spin–orbit coupling.", "The remaining notes are on the crystal's structure and ground state.", "r²SCAN+U can choose the wrong magnetic order, or give one to a crystal that really has none."], "caution": "The crystal's structure or ground state is in some doubt; see the notes after the results.", "structure": {"cell": {"a": 8.269, "b": 8.624, "c": 11.881}, "sites": [["Cs", "4e", 0, 0.25, 0.545], ["Ca", "4c", 0.25, 0.25, 0.25], ["Pu", "4a", 0, 0, 0], ["F", "4e", 0, 0.25, 0.3054], ["F", "4e", 0, 0.25, 0.9224], ["F", "16j", 0.2099, 0.073, 0.1115]], "relaxed_in": "r²SCAN+U (U = 1 eV on Pu)", "starting_structure": "a calculated one from the Alexandria database"}, "values": {"mean_charges_e": {"Cs": 0.94, "Ca": 1.68, "Pu": 2.31, "F": -0.82}, "mean_basin_volumes_Å3": {"Cs": 41.3, "Ca": 11.6, "Pu": 19.6, "F": 18.6}}, "ground_state": {"method": "r²SCAN+U", "program": "our DFT code", "energy_above_hull_meV_per_atom": 127, "magnetic_order": "ferromagnetic", "kind_of_order_is_decided_in_this_method": false}, "notes_on_the_results": {"notes": ["The basins leave out 13% of the cell, where the density is under 0.001 electrons per bohr³.", "The remaining notes are on the crystal's structure and ground state.", "The ground state's moments on plutonium are the spins alone, without the orbital moments that spin–orbit coupling brings. The real moments on plutonium, and their order, may be quite different, or they may vanish.", "The magnetic order is undecided, since the lowest states are too close to rank with confidence."]}, "run_times": {"this_property": ["Our DFT code, r²SCAN+U single point with Bader charges (18 atoms, 128 k-points, spin-polarised): 42 s on 16 vCPUs (AMD EPYC)."]}}